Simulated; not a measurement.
{"formula": "CsAs3O8", "space_group": "C2/c", "property": "Seebeck coefficient against doping and temperature", "of": {"carriers": "holes"}, "method": {"name": "Boltzmann equation at a constant relaxation time, on r²SCAN's bands with spin–orbit coupling", "program": "The DFT code and BoltzTraP2 26.3.1", "known_error": "In our only tests with gaps over 1 eV in r²SCAN, on three oxides and TiCoSb, whose gaps reach 2.2 eV, it fell short of all 14 measured coefficients, typically by a third."}, "notes": ["BoltzTraP2 interpolated the bands from 107 k-points that symmetry leaves distinct, and misses further points near the edges by about 1 meV.", "Each mass is that of one parabolic band with as many holes and the same conductivity or Seebeck coefficient.", "The values without an axis are for grains of all orientations side by side. In so low a symmetry the axes are the conductivity's principal ones, which are found anew at each doping and temperature.", "While one sign of carrier conducts, the coefficient depends on how the relaxation time changes with energy, and not on its length. The second set of values has scattering in proportion to the density of states, which in doped crystals missed measurements by more, nearly always falling short, and sometimes had the wrong sign.", "The highest power factor is sought among the dopings of 10¹⁷ to 10²¹ per cm³ that give the coefficient the carriers' own sign, and leave the Fermi level within 0.5 eV of the gap.", "Doping only moves the Fermi level in the static crystal's bands, which is crude at 10²¹ per cm³. Phonon drag and polarons are left out, and whether the crystal can be so doped or so heated isn't calculated.", "The remaining notes are on the crystal's structure and ground state.", "The gap in r²SCAN is typically 20 to 30% too narrow, by our tests."], "values": {"net_doping_per_cm3": [1e+18, 1e+19, 1e+20, 1e+21], "seebeck_coefficient_microvolt_per_K": {"300 K": [641, 443, 249, 78], "600 K": [709, 511, 313, 118], "900 K": [746, 547, 349, 151]}, "seebeck_coefficient_with_scattering_by_density_of_states_microvolt_per_K": {"300 K": [583, 386, 195, 35], "600 K": [663, 464, 267, 77], "900 K": [706, 508, 310, 113]}, "seebeck_coefficient_by_axis_microvolt_per_K": {"best conducting": {"300 K": [639, 441, 248, 78], "600 K": [707, 509, 311, 115], "900 K": [740, 541, 343, 143]}, "second": {"300 K": [644, 446, 252, 85], "600 K": [717, 518, 321, 127], "900 K": [755, 556, 358, 162]}, "third": {"300 K": [641, 443, 248, 68], "600 K": [706, 508, 310, 114], "900 K": [750, 552, 354, 160]}}, "conductivity_over_relaxation_time_1e18_per_ohm_m_s": {"300 K": [0.0085, 0.085, 0.84, 6.8], "600 K": [0.0062, 0.061, 0.6, 4.8], "900 K": [0.0042, 0.042, 0.41, 3.4]}, "conductivity_over_relaxation_time_by_axis_1e18_per_ohm_m_s": {"best conducting": {"300 K": [0.014, 0.14, 1.4, 11], "600 K": [0.01, 0.1, 0.99, 7.9], "900 K": [0.0068, 0.068, 0.66, 5.4]}, "second": {"300 K": [0.0062, 0.062, 0.61, 5.1], "600 K": [0.0046, 0.046, 0.46, 3.8], "900 K": [0.0033, 0.033, 0.32, 2.7]}, "third": {"300 K": [0.0053, 0.053, 0.52, 4.0], "600 K": [0.0037, 0.037, 0.36, 2.8], "900 K": [0.0025, 0.025, 0.25, 2.0]}}, "fermi_level_below_the_valence_band_top_eV": {"300 K": [-0.13, -0.07, -0.01, 0.09], "600 K": [-0.32, -0.2, -0.08, 0.06], "900 K": [-0.54, -0.36, -0.18, 0.02]}, "conductivity_mass_in_electron_masses": {"300 K": [3.3, 3.3, 3.4, 4.2], "600 K": [4.6, 4.6, 4.7, 5.8], "900 K": [6.7, 6.7, 6.8, 8.3]}, "seebeck_mass_in_electron_masses": {"300 K": [3.1, 3.1, 3.1, 2.7], "600 K": [2.7, 2.7, 2.6, 2.2], "900 K": [2.4, 2.3, 2.3, 2.1]}, "highest_power_factor_over_relaxation_time_1e10_W_per_m_K2_s": {"300 K": 6.3, "600 K": 8.5, "900 K": 8.4}, "doping_at_that_power_factor_per_cm3": {"300 K": 3e+20, "600 K": 4e+20, "900 K": 6e+20}, "seebeck_coefficient_at_that_power_factor_microvolt_per_K": {"300 K": 159, "600 K": 189, "900 K": 197}, "gap_of_these_bands_eV": 3.36}, "structure": {"cell": {"a": 8.566, "b": 11.747, "c": 7.625, "beta": 112.7}, "sites": [["Cs", "4e", 0, 0.0763, 0.25], ["As", "4e", 0, 0.4311, 0.25], ["As", "8f", 0.1222, 0.3267, 0.9284], ["O", "8f", 0.1038, 0.3244, 0.68], ["O", "8f", 0.1131, 0.3417, 0.1707], ["O", "8f", 0.1403, 0.4896, 0.9272], ["O", "8f", 0.1504, 0.1734, 0.9702]], "relaxed_in": "r²SCAN", "starting_structure": "a measured one from the Crystallography Open Database"}, "ground_state": {"method": "r²SCAN", "program": "dft", "energy_above_hull_meV_per_atom": 0, "magnetic_order": "none"}, "notes_on_the_results": {"notes": ["The bands have a gap of 3.36 eV, against a gap of 3.35 eV without spin–orbit coupling.", "Within 0.3 eV of their top, the valence bands have maxima at Γ (one valley), at the zone-boundary point k = (0, 1, 0) (one valley, 0.24 eV lower) and at the zone-boundary point k = (0, 0, 0.5) (one valley, 0.27 eV lower). Here k is in the reciprocal axes of the conventional cell. Valleys with a barrier of under 15 meV between them count as one."]}, "run_times": {"this_property": ["r²SCAN+SOC single point with band energies, 3 runs (24 atoms, 30 k-points): from 27 s (bands at 39 k-points) to 53 s (bands at 66 k-points) on 16 vCPUs, summing to 1.8 min.", "BoltzTraP2, band interpolation and Boltzmann transport (24 atoms, 14 bands, 107 irreducible k-points): 5 s on 4 vCPUs (Intel Xeon).", "BoltzTraP2, band interpolation and search for valleys (24 atoms, 14 bands, 107 irreducible k-points): 2 s on 4 vCPUs (Intel Xeon).", "Together these used 30 vCPU-minutes."]}}